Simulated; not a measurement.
{"property": "formation energy and charge levels of a defect in a 2D semiconductor or insulator", "host": "monolayer InSe (GaSe type)", "formula": "InSe", "defect": "Cu on a site of In", "symbol": "Cu_In", "series": ["Atoms on a site of In, in monolayer InSe, with what is put in changing", "Monolayers with Cu on the site of a cation, with the host changing"], "method": "Plane-wave PAW DFT in our DFT code, on a free-standing monolayer that repeats only in its plane, with no symmetry and no vibrations. r²SCAN+rVV10 made 90 rough relaxations in a cell of 36 sites at one k-point, from different sites, remade bonds, random moves and net spins, and from the lowest neutral shapes among 120 relaxations in the learned potential PET-MAD and in another. r²SCAN+rVV10 relaxed the lowest few at each charge in the main cell of 144 sites at Γ, and HSE06, which has no dispersion here, relaxed the lowest few of those, and each charge's shape at the next. r²SCAN+rVV10 also tried HSE06's lowest. rev-vdW-DF2 relaxed only r²SCAN+rVV10's lowest, or failing that HSE06's. Each of these three functionals has its own lattice, which is held. Forces were brought under 0.025 eV/Å. The charges from −2 to +2 were tried. The screened hybrid is a single point on HSE06's structure. It is r²SCAN with a share of exact exchange that follows the sheet's calculated screening, from 14% at short range to 100% at long range. Spin–orbit coupling is only in the values that name it, which are single points with any moment along the normal. Each listed charge's lowest state in the main cell was tested by our DFT code's search for lower electronic states. A charged cell is corrected to a lone defect by our own form of the dielectric-slab correction (after Komsa and others, Phys. Rev. X 4, 031044), with r²SCAN+rVV10's static polarisabilities and the far atoms' potentials.", "lab_check_and_known_error": "This kind missed its lab check for levels, sites and ionisation energies, and passed it for the type of doping. The levels were measured by tunnelling in Mo and W dichalcogenides on substrates, while these sheets are free, and are themselves uncertain by 0.1 to 0.35 eV. With spin–orbit shifts added, HSE06's one-electron levels missed 21 measured depths by 0.30 eV on average (14% of the gap, against a mark of 10%), mostly by being shallower, and ordered 87% of clearly different pairs rightly. Its charge transition levels missed 12 by 0.29 eV (15%), the screened hybrid's by 0.27 (14%), and both ordered only 55% rightly. HSE06 had the measured type of doping in 24 of 26 cases, and the site, shape or spin in 10 of 14, some of them measured on thicker crystals, and two hosts' ionisation energies missed by 3% on average. Before doubtful measurements were set aside those were 25 of 29, 10 of 15 and, for three hosts, 6%. No formation energy was checked against a measurement. In r²SCAN+rVV10, and mostly in Mo and W dichalcogenides, a cell about twice as large moved formation energies and levels by 0.02 eV on average (under 1% of the mean energy or gap), though a shallow carrier's can move by 0.2. In that functional VASP repeated 49 formation energies to 0.02 eV on average (0.7% of their mean size), and 99 levels to under 0.01 eV (0.3% of the gap). In 59 cases from across this kind, a search with three times the starts found an HSE06 state that was over 0.1 eV lower (4% of a typical gap) at 10 of 195 charges, by up to 0.85 eV, though at none in a Mo or W dichalcogenide.", "definitions": "A defect counts as named while its guests stay near their sites and no other atom leaves its own by most of a bond. Other defects of the same atoms, such as swaps, weren't searched in full. Charge transition levels are thermodynamic, between the lowest shapes and spins found at each charge, and include the weakly screened energy of charging a sheet in vacuum. Of the band gaps, only the screened hybrid's and G₀W₀'s have that energy too, so a level just beyond another method's edge (a negative depth) can be inside a free sheet's gap. The screened hybrid's depths can be a few tenths of an eV too large, as its gap is mostly wider than G₀W₀'s and lacks spin–orbit coupling. A substrate or a dielectric would narrow the gap, and make donors and acceptors shallower. A carrier spreads over the cell if its mean weight on the outer half of the atoms is over 60% of that on all. A charge that is only such a carrier isn't counted, and a method that doesn't hold a charge has no value for its levels. A defect that is positive at mid-gap acts as a donor, and one that is negative as an acceptor, while a neutral one may still be a deep trap. There two charges are given where a level lies within 0.1 eV, and a neutral defect's spread carrier counts as given up. The screening length is 2π times the in-plane polarisability. One-electron levels are Kohn–Sham eigenvalues above that method's valence band, aligned by the far atoms with no charge correction. They're among the ten bands on either side of the last filled one, less those that spread over the cell. Without spin or spin–orbit coupling each holds two electrons. HSE06's solid reservoirs have r²SCAN+rVV10's cells, which are scaled to its own minimum unless they hold layers, chains or molecules. In a limit that is rich in one of the host's elements, the monolayer sets the other's, and no further compound is considered. A method in which the monolayer is unstable against its elements has no such limits. Heights count from the bent sheet, and nearest atoms are in Å from the defect's middle, with z along the normal. Moments are Hirshfeld's. A small v is a vacancy.", "notes": ["Cu_In(+2) bends or strains the whole cell, so its energy depends on the cell's size.", "In the screened hybrid the charge +2 isn't listed as stable, since it's the lowest only at Fermi levels where the perfect sheet itself traps carriers, or within 0.05 eV of those.", "In HSE06 the charge +1 is stable over less than 0.15 eV, which is within the method's error."], "host_values": {"lattice_constants_Å": {"HSE06": [4.039], "r²SCAN+rVV10": [4.007], "rev-vdW-DF2": [4.049]}, "bonds_in_HSE06_Å": {"In–Se": [2.65], "In–In": [2.8]}, "band_gap_eV": {"HSE06": 2.27, "screened hybrid": 3.18, "r²SCAN+rVV10": 2.07, "rev-vdW-DF2": 1.46, "r²SCAN+rVV10 with spin–orbit coupling": 2.05, "G₀W₀ from r²SCAN, on HSE06's structure": 3.02}, "valence_band_from_the_vacuum_eV": {"HSE06": -6.43, "screened hybrid": -6.95, "r²SCAN+rVV10": -6.27, "rev-vdW-DF2": -6.16, "r²SCAN+rVV10 with spin–orbit coupling": -6.24}, "static_screening_length_in_r²SCAN+rVV10_Å": 40.1, "carriers_trapped_by_the_perfect_sheet": {"about": "In the same cells and methods, the sheet with no defect was searched for a pair of holes or of electrons that traps itself, from joined atoms and broken bonds, and in HSE06 for a single carrier, from a few distortions. A positive depth means that they are lower trapped than in the band, and a negative one that the state is metastable. No barrier to trapping was calculated, and none of this was checked against a measurement.", "states": [{"carriers": "a hole", "structure_in_HSE06": "No bond is made or broken. The largest moment is 0.09 μB, on Se.", "transition": "(+1/0)", "above_the_valence_band_eV": {"HSE06": -0.24, "screened hybrid": 0.2}}, {"carriers": "two holes", "structure_in_HSE06": "One In lies 1.09 Å outwards from a site of In, with 3 Se at 2.52 Å. One In lies 1.09 Å outwards from a site of In, with 3 Se at 2.52 Å. Those two sites are 2.80 Å apart, one above the other.", "transition": "(+2/0)", "above_the_valence_band_eV": {"HSE06": -0.41, "screened hybrid": -0.05, "r²SCAN+rVV10": -0.74}}]}, "formation_energy_eV_per_formula_unit": {"HSE06": -1.29, "r²SCAN+rVV10": -1.2, "rev-vdW-DF2": -0.89}}, "formation_energy_when_neutral_eV": {"from fcc Cu and solid In (I4/mmm)": {"HSE06": 1.49, "r²SCAN+rVV10": 1.89, "rev-vdW-DF2": 1.57}, "on the two limits": "They are lower bounds, since a guest's own compounds with the host's elements may form first, which can raise them by several eV.", "In-rich, with Cu from fcc Cu": {"HSE06": 1.49, "r²SCAN+rVV10": 1.89, "rev-vdW-DF2": 1.57}, "Se-rich, with Cu from fcc Cu": {"HSE06": 0.2, "r²SCAN+rVV10": 0.69, "rev-vdW-DF2": 0.68}}, "charge_with_the_Fermi_level_at_mid_gap": {"HSE06": "0", "screened hybrid": "0", "r²SCAN+rVV10": "0", "rev-vdW-DF2": "0"}, "charges_stable_within_the_gap": {"HSE06": [1, 0, -1], "screened hybrid": [1, 0, -1, -2]}, "charge_transition_levels": [{"transition": "(+2/+1)", "from_the_vacuum_eV": {"HSE06": -6.67, "screened hybrid": -6.9, "r²SCAN+rVV10": -6.95, "rev-vdW-DF2": -6.88, "r²SCAN+rVV10 with spin–orbit coupling": -6.95}, "above_the_valence_band_eV": {"HSE06": -0.23, "screened hybrid": 0.04, "r²SCAN+rVV10": -0.68, "rev-vdW-DF2": -0.73, "r²SCAN+rVV10 with spin–orbit coupling": -0.71}, "below_the_conduction_band_eV": {"HSE06": 2.5, "screened hybrid": 3.14, "r²SCAN+rVV10": 2.75, "rev-vdW-DF2": 2.19, "r²SCAN+rVV10 with spin–orbit coupling": 2.76}, "notes_on_the_results": {"caution": ["In HSE06 and the screened hybrid the perfect sheet's own level for trapped holes is deeper than this one or within 0.2 eV of it, so in this step the defect holds them little better, if at all."]}}, {"transition": "(+1/0)", "from_the_vacuum_eV": {"HSE06": -6.41, "screened hybrid": -6.42, "r²SCAN+rVV10": -6.25, "rev-vdW-DF2": -6.25, "r²SCAN+rVV10 with spin–orbit coupling": -6.24}, "above_the_valence_band_eV": {"HSE06": 0.02, "screened hybrid": 0.52, "r²SCAN+rVV10": 0.02, "rev-vdW-DF2": -0.09, "r²SCAN+rVV10 with spin–orbit coupling": 0.0}, "below_the_conduction_band_eV": {"HSE06": 2.25, "screened hybrid": 2.65, "r²SCAN+rVV10": 2.06, "rev-vdW-DF2": 1.55, "r²SCAN+rVV10 with spin–orbit coupling": 2.05}}, {"transition": "(0/-1)", "from_the_vacuum_eV": {"HSE06": -4.7, "screened hybrid": -4.92, "r²SCAN+rVV10": -4.93, "rev-vdW-DF2": -4.95, "r²SCAN+rVV10 with spin–orbit coupling": -4.93}, "above_the_valence_band_eV": {"HSE06": 1.73, "screened hybrid": 2.03, "r²SCAN+rVV10": 1.34, "rev-vdW-DF2": 1.21, "r²SCAN+rVV10 with spin–orbit coupling": 1.31}, "below_the_conduction_band_eV": {"HSE06": 0.54, "screened hybrid": 1.15, "r²SCAN+rVV10": 0.73, "rev-vdW-DF2": 0.25, "r²SCAN+rVV10 with spin–orbit coupling": 0.74}}, {"transition": "(-1/-2)", "from_the_vacuum_eV": {"HSE06": -4.04, "screened hybrid": -4.03, "r²SCAN+rVV10": -3.97, "rev-vdW-DF2": -4.12, "r²SCAN+rVV10 with spin–orbit coupling": -3.97}, "above_the_valence_band_eV": {"HSE06": 2.4, "screened hybrid": 2.92, "r²SCAN+rVV10": 2.3, "rev-vdW-DF2": 2.04, "r²SCAN+rVV10 with spin–orbit coupling": 2.27}, "below_the_conduction_band_eV": {"HSE06": -0.13, "screened hybrid": 0.26, "r²SCAN+rVV10": -0.23, "rev-vdW-DF2": -0.58, "r²SCAN+rVV10 with spin–orbit coupling": -0.22}}], "agreement_of_the_methods": "HSE06, r²SCAN+rVV10 and rev-vdW-DF2 agree on the sign of the formation energy from the elements, and span 0.40 eV, or 21% of the largest. HSE06, screened hybrid, r²SCAN+rVV10 and rev-vdW-DF2 agree on its charge at mid-gap. From the vacuum, the 4 functionals' (+2/+1) levels span 0.28 eV, or 12% of HSE06's gap. From the vacuum, the 4 functionals' (+1/0) levels span 0.17 eV, or 7% of HSE06's gap. From the vacuum, the 4 functionals' (0/-1) levels span 0.25 eV, or 11% of HSE06's gap. From the vacuum, the 4 functionals' (-1/-2) levels span 0.15 eV, or 7% of HSE06's gap.", "states": [{"charge": 2, "method": "HSE06", "net_spin_μB": 0, "structure": "One Se lies 1.74 Å inwards and 0.66 Å sideways from a site of Se, with 1 Cu at 2.44 Å and 3 In at 2.55, 2.76 and 3.01 Å. One Se lies 1.14 Å from the sheet's middle plane, bridging two atoms, with 1 Cu at 2.42 Å and 3 In at 2.67, 2.79 and 2.86 Å. One Cu lies 0.25 Å outwards and 0.69 Å sideways from a site of In, with 3 Se at 2.33, 2.42 and 2.44 Å. From it, that site's other neighbours are 1 In at 3.41 Å. A site of Se is empty, and around it In–In is 4.31 Å, against 4.04 Å in the perfect sheet. Of the host's atoms, these have drawn apart: In–In from 2.80 to 4.01 Å. The sheet bends by 0.6 Å across the cell.", "Bader_charges_e": ["Se -0.83", "Se -0.83", "Cu +0.35"], "one_electron_levels_in_the_gap_eV": {"HSE06": ["2.00: empty, 52% on Se, 46% on In", "2.22: empty, 55% on Se, 44% on In"], "r²SCAN+rVV10 with spin–orbit coupling": ["1.62 (×2): empty", "1.93 (×2): empty", "2.00 (×2): empty", "2.04 (×2): empty"]}, "charge_correction_eV": 2.72, "nearest_atoms": ["Se -1.05 1.92 0.97", "Se 0.99 -1.41 0.94", "Cu -1.09 -0.41 1.68", "Se -2.48 -1.82 2.91", "In -2.80 3.04 2.45", "In 0.02 -0.94 -1.51", "In -2.12 2.60 -1.48", "In 3.62 -0.49 0.75", "In 1.47 -4.22 0.90", "In 1.74 3.04 0.95", "In -4.53 -0.74 1.78", "Se 5.37 -1.74 2.29", "Se 3.49 -5.12 2.37", "Se -0.18 1.43 -2.74", "Se 3.44 1.61 2.33", "Se -0.31 -5.22 2.54", "In -2.47 -4.08 1.53", "Se 1.60 5.07 2.58"], "next_states_found": [{"higher_by_eV": {"HSE06": 0.2}, "net_spin_μB": 0, "structure": "One Se lies 0.99 Å from the sheet's middle plane, with 1 Cu at 2.44 Å and 3 In at 2.65, 2.70 and 2.90 Å. One In lies 1.10 Å outwards and 0.35 Å sideways from a site of In, with 3 Se at 2.50 (×2) and 2.57 Å. From it, that site's other neighbours are 1 In at 3.87 Å. One Se lies 1.33 Å inwards and 0.53 Å sideways from a site of Se, with 4 In at 2.57, 2.72, 2.89 and 2.94 Å. One Cu lies 0.73 Å outwards and 0.37 Å sideways from a site of In, with 3 Se at 2.34 (×2) and 2.44 Å. From it, that site's other neighbours are 1 In at 3.73 Å. A site of Se is empty, and around it In–In is 4.54 Å, against 4.04 Å in the perfect sheet. The sheet bends by 0.5 Å across the cell."}, {"higher_by_eV": {"HSE06": 0.78}, "net_spin_μB": 0, "structure": "One Se lies 1.13 Å from the sheet's middle plane, bridging two atoms, with 1 Cu at 2.41 Å and 3 In at 2.72 and 2.84 (×2) Å. One Cu lies 0.86 Å outwards and 0.50 Å sideways from a site of In, with 3 Se at 2.30 (×2) and 2.41 Å. From it, that site's other neighbours are 1 In at 3.81 Å. A site of Se is empty, and around it In–In is 4.27 Å, against 4.04 Å in the perfect sheet. Those two sites are 2.64 Å apart. The sheet bends by 0.3 Å across the cell."}]}, {"charge": 1, "method": "HSE06", "net_spin_μB": 1, "structure": "One Se lies 1.13 Å from the sheet's middle plane, bridging two atoms, with 1 Cu at 2.39 Å and 3 In at 2.71 and 2.90 (×2) Å. One Cu lies 0.89 Å outwards and 0.49 Å sideways from a site of In, with 3 Se at 2.31 (×2) and 2.39 Å. From it, that site's other neighbours are 1 In at 3.83 Å. A site of Se is empty, and around it In–In is 4.36 Å, against 4.04 Å in the perfect sheet. Those two sites are 2.64 Å apart. The sheet bends by 0.3 Å across the cell.", "largest_moments_μB": ["Cu 0.36", "Se 0.16", "Se 0.12", "Se 0.12"], "Bader_charges_e": ["Se -0.77", "Cu +0.51"], "one_electron_levels_in_the_gap_eV": {"HSE06": ["0.53: down, empty, 50% on Se, 34% on Cu, 16% on In"], "r²SCAN+rVV10 with spin–orbit coupling": ["0.21: empty", "1.95 (×2): empty"]}, "charge_correction_eV": 0.68, "nearest_atoms": ["Se 0.00 0.40 1.04", "Cu 0.00 -1.61 2.33", "Se 2.15 -2.30 2.81", "Se -2.15 -2.30 2.81", "In 0.00 -0.76 -1.41", "In -2.18 2.31 0.98", "In 2.18 2.31 0.98", "In 2.03 -4.64 1.60", "In -2.03 -4.64 1.60", "Se -1.95 4.52 2.42", "Se 1.95 4.52 2.42", "Se 3.97 1.26 2.56", "Se -3.97 1.26 2.56", "In 4.10 -1.13 1.45", "In -4.10 -1.13 1.45", "In -2.10 2.48 -1.81", "In 2.10 2.48 -1.80"], "next_states_found": [{"higher_by_eV": {"HSE06": 0.59}, "net_spin_μB": 1, "structure": "One Se lies 1.04 Å from the sheet's middle plane, with 1 Cu at 2.41 Å and 3 In at 2.70, 2.72 and 2.84 Å. One In lies 1.68 Å outwards from a site of In, with 3 Se at 2.66 (×2) and 2.72 Å. From it, that site's other neighbours are 1 In at 4.59 Å. One Se lies 1.18 Å from the sheet's middle plane, with 1 Cu at 2.45 Å and 3 In at 2.69, 2.77 and 2.82 Å. One Cu lies 0.25 Å outwards and 0.72 Å sideways from a site of In, with 3 Se at 2.34, 2.41 and 2.45 Å. From it, that site's other neighbours are 1 In at 3.38 Å. A site of Se is empty. A site of Se is empty, and around it In–In is 4.28 Å, against 4.04 Å in the perfect sheet. The sheet bends by 0.6 Å across the cell."}]}, {"charge": 0, "method": "HSE06", "net_spin_μB": 0, "structure": "One Se lies 1.43 Å inwards and 0.66 Å sideways from a site of Se, with 1 Cu at 2.43 Å and 3 In at 2.70 and 2.78 (×2) Å. One Cu lies 0.85 Å outwards and 0.44 Å sideways from a site of In, with 3 Se at 2.34 (×2) and 2.43 Å. From it, that site's other neighbours are 1 In at 3.70 Å. Those two sites are 2.65 Å apart. The sheet bends by 0.4 Å across the cell.", "Bader_charges_e": ["Se -0.83", "Cu +0.35"], "one_electron_levels_in_the_gap_eV": {"HSE06": ["0.05: filled, 65% on Se, 34% on In", "0.18: filled, 56% on Se, 22% on Cu, 22% on In"], "r²SCAN+rVV10 with spin–orbit coupling": ["0.02 (×2): filled", "0.07 (×2): filled", "0.19 (×2): filled", "0.45 (×2): filled"]}, "nearest_atoms": ["Se 0.00 0.48 1.17", "Cu 0.00 -1.63 2.37", "Se -2.14 -2.41 2.91", "Se 2.14 -2.41 2.92", "In 0.00 -0.75 -1.23", "In 2.14 2.24 0.99", "In -2.15 2.24 0.98", "In 2.03 -4.69 1.69", "In -2.03 -4.69 1.69", "Se -1.94 4.47 2.42", "Se 1.94 4.47 2.42", "Se 3.95 1.21 2.59", "Se -3.95 1.21 2.59", "In 4.01 -1.23 1.54", "In -4.01 -1.23 1.53"], "next_states_found": [{"higher_by_eV": {"HSE06": 0.33}, "net_spin_μB": 0, "structure": "One Cu lies 0.27 Å outwards from a site of In, with 3 Se at 2.36 Å and 1 In at 2.75 Å."}]}, {"charge": -1, "method": "HSE06", "net_spin_μB": 1, "structure": "One Cu lies 0.24 Å outwards from a site of In, with 3 Se at 2.42 Å and 1 In at 2.68 Å.", "largest_moments_μB": ["In 0.27", "Cu 0.20", "Se 0.10", "Se 0.09", "Se 0.09", "Se 0.07", "Se 0.07"], "Bader_charges_e": ["Cu +0.28"], "one_electron_levels_in_the_gap_eV": {"HSE06": ["0.14 (×2): up, filled, 64% on Se, 35% on In", "0.80: up, filled, 57% on Se, 29% on In, 14% on Cu", "0.02: down, filled, 63% on Se, 36% on In", "0.05 (×2): down, filled, 62% on Se, 23% on In, 15% on Cu", "0.18 (×2): down, filled, 64% on Se, 33% on In", "1.76: down, empty, 48% on Se, 32% on In, 20% on Cu"], "r²SCAN+rVV10 with spin–orbit coupling": ["0.16 (×4): filled", "0.29 (×2): filled", "0.39 (×2): filled", "0.87: filled", "1.35: empty"]}, "charge_correction_eV": 0.68, "nearest_atoms": ["Cu 0.00 0.00 1.69", "In 0.00 0.00 -1.00", "Se 1.96 -1.13 2.53", "Se -1.97 -1.13 2.53", "Se 0.00 2.27 2.53", "In -2.01 3.48 1.42", "In 2.00 3.48 1.43", "In 2.01 -3.48 1.42", "In -4.02 0.00 1.42", "In -2.01 -3.48 1.42", "In 4.02 0.00 1.43"]}, {"charge": -2, "method": "HSE06", "net_spin_μB": 0, "structure": "One Cu lies 0.20 Å outwards from a site of In, with 3 Se at 2.49 Å and 1 In at 2.60 Å.", "Bader_charges_e": ["Cu +0.23"], "one_electron_levels_in_the_gap_eV": {"HSE06": ["0.07 (×2): filled, 63% on Se, 35% on In", "0.11: filled, 63% on Se, 36% on In", "0.25 (×2): filled, 62% on Se, 35% on In", "0.43 (×2): filled, 54% on Se, 37% on Cu, 10% on In", "1.10: filled, 51% on Se, 29% on In, 21% on Cu"], "r²SCAN+rVV10 with spin–orbit coupling": ["0.10 (×2): filled", "0.16 (×4): filled", "0.31 (×4): filled", "0.88 (×4): filled", "1.25 (×2): filled"]}, "charge_correction_eV": 2.74, "nearest_atoms": ["Cu 0.00 0.00 1.65", "In 0.00 0.00 -0.95", "Se -1.96 -1.13 2.70", "Se 0.00 2.26 2.70", "Se 1.96 -1.13 2.70", "In 1.99 -3.37 1.43", "In -1.93 3.41 1.43", "In 3.92 -0.04 1.43", "In 1.92 3.41 1.42", "In -3.92 -0.04 1.43", "In -1.99 -3.37 1.43"]}], "lowest_neutral_shapes_of_the_search": [{"method": "r²SCAN+rVV10, roughly, in the small cell", "above_the_lowest_eV": 0.0, "net_spin_μB": 0, "structure": "One Cu lies 0.25 Å outwards and 0.07 Å sideways from a site of In, with 3 Se at 2.31 and 2.33 (×2) Å and 1 In at 2.60 Å."}, {"method": "r²SCAN+rVV10, roughly, in the small cell", "above_the_lowest_eV": 0.0, "net_spin_μB": 0, "structure": "One Se lies 1.34 Å inwards and 0.63 Å sideways from a site of Se, with 1 Cu at 2.40 Å and 3 In at 2.70 and 2.75 (×2) Å. One Cu lies 0.69 Å outwards and 0.56 Å sideways from a site of In, with 3 Se at 2.30 (×2) and 2.40 Å. From it, that site's other neighbours are 1 In at 3.43 Å. Those two sites are 2.65 Å apart."}], "run_times": ["r²SCAN+rVV10 single point in our DFT code (36 atoms): 12 s on 4 vCPUs (AMD EPYC).", "r²SCAN+rVV10 rough relaxations of the search, up to eight in turn, in our DFT code, 19 runs (36 atoms): 36 to 1,189 s each on 4 vCPUs (AMD EPYC, Intel Xeon).", "relaxations with a learned potential, and not DFT (36 atoms): 13 s on one shared H100.", "relaxations with the learned potential PET-MAD, and not DFT (36 atoms): 71 s on 16 vCPUs (AMD EPYC).", "r²SCAN+rVV10 single point in our DFT code, 7 runs (144 atoms): 64 to 399 s each on 16 vCPUs (AMD EPYC, Intel Xeon).", "r²SCAN+rVV10 relaxation in our DFT code, 8 runs (144 atoms): 109 to 485 s each on 16 vCPUs (AMD EPYC, Intel Xeon).", "HSE06 single point in our DFT code (144 atoms): 15 s on one H200.", "HSE06 relaxation in our DFT code, 10 runs (144 atoms): 14 to 38 s each on one H200.", "HSE06 relaxation in our DFT code, 3 runs (144 atoms): 288 to 569 s each on 16 vCPUs (AMD EPYC, Intel Xeon).", "HSE06 relaxation in our DFT code, 2 runs (144 atoms): 24 to 25 s each on one H100.", "HSE06 search for a lower electronic state in our DFT code, 4 runs (144 atoms): 54 to 61 s each on one H200.", "r²SCAN+rVV10 search for a lower electronic state in our DFT code, 5 runs (144 atoms): 243 to 860 s each on 16 vCPUs (AMD EPYC, Intel Xeon).", "screened hybrid single point in our DFT code (144 atoms): 53 s on one H200.", "screened hybrid single point with a search for a lower electronic state in our DFT code (144 atoms): 76 s on one H100.", "rev-vdW-DF2 single point in our DFT code (144 atoms): 48 s on 16 vCPUs (AMD EPYC).", "rev-vdW-DF2 relaxation with a search for a lower electronic state in our DFT code, 5 runs (144 atoms): 136 to 252 s each on 16 vCPUs (AMD EPYC, Intel Xeon).", "r²SCAN+rVV10 spin–orbit single point in our DFT code (144 atoms): 18 s on one H200.", "r²SCAN+rVV10 spin–orbit single point with a search for a lower electronic state in our DFT code, 5 runs (144 atoms): 25 to 49 s each on one H200.", "screened hybrid single point with a search for a lower electronic state in our DFT code, 4 runs (144 atoms): 76 to 191 s each on one H200.", "HSE06 search for a lower electronic state in our DFT code (144 atoms): 56 s on one H100.", "r²SCAN+rVV10 search for a lower electronic state in our DFT code, in which at least one calculation stopped for want of memory (144 atoms): 316 s on 16 vCPUs (Intel Xeon).", "r²SCAN+rVV10 search for a lower electronic state in our DFT code (144 atoms): 17 s on one H200."]}